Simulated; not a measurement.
{"formula": "Y3Cu2", "space_group": "P4/mbm", "property": "Bader charges", "method": {"name": "r²SCAN, with Bader's analysis of the density", "program": "our DFT code", "known_error": "In our tests on over 100 crystals, our DFT code's and VASP's mean charges of an element differed by 0.01 e in the median, and by about 0.3 e at most, in perchlorates, where our DFT code's match a calculation with all the electrons."}, "notes": ["Sites are numbered by element in the order of the structure's list, and are given only where an element's atoms differ by 0.05 e or more.", "A Bader charge is not an oxidation state: in a salt it's usually smaller, and in an alloy it also counts how the atoms share the space.", "Our own script averages the atoms' charges, and gives any maximum of the density on a bond between two like atoms of a non-metal or metalloid to those atoms.", "Electrons between the atoms, as in an electride, count as an atom's unless the density has a maximum there."], "caution": "The crystal's structure or ground state is in some doubt; see the notes after the results.", "values": {"mean_charges_e": {"Y": 1.18, "Cu": -1.77}, "charges_of_unlike_sites_e": {"Y1": 0.79, "Y2": 1.38}, "mean_basin_volumes_Å3": {"Y": 20.8, "Cu": 27.8}}, "structure": {"cell": {"a": 7.108, "c": 4.666}, "sites": [["Y", "2a", 0, 0, 0], ["Y", "4h", 0.169, 0.669, 0.5], ["Cu", "4g", 0.3803, 0.8803, 0]], "relaxed_in": "r²SCAN", "starting_structure": "a guess, made by putting other elements into another crystal's structure, and relaxing or resizing it with learned potentials"}, "ground_state": {"method": "r²SCAN", "program": "our DFT code", "energy_above_hull_meV_per_atom": 43, "magnetic_order": "none"}, "notes_on_the_results": {"notes": ["The remaining notes are on the crystal's structure and ground state.", "Another structure of this formula, one from Alexandria in space group Cmmm, lies 7 meV per atom below the crystal."]}, "run_times": {"this_property": ["Our DFT code, r²SCAN single point with Bader charges (10 atoms, 350 k-points): 28 s on 4 vCPUs (Intel Xeon)."]}}